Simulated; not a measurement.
{"formula": "LiCu(SO4)F", "space_group": "C2/c", "property": "phonon spectrum", "method": {"name": "harmonic phonons by finite displacements in r²SCAN", "program": "The DFT code for the forces and phonopy 4.13 for the interpolation, with our own scripts for the force constants and sums", "known_error": "In our tests of r²SCAN on magnetic insulators, mostly with a U, the highest optical frequency at Γ, without any longitudinal shift, was typically 1% from the measured one and at worst 35% (17 crystals), and the entropy, which lacks the spins' part, up to 22% too low (4)."}, "notes": ["The force constants are from frozen waves at 8 distinct wavevectors, on a superlattice that is at least 12 Å across.", "Its magnetic state has less symmetry than its space group, as has any distortion that comes with it, which can split modes, and where it makes two kinds of one named point, the softer is listed.", "The LO–TO splitting is from Born charges and ε∞ found by perturbation theory with PBEsol+U, on the crystal as relaxed in PBEsol+U, with a U of 7 eV on Cu, so the longitudinal modes and the highest frequency are less sure than the rest.", "The sums over the modes are given whether or not the crystal survives to each temperature, and leave out anharmonicity, thermal expansion and the spins' part.", "An instability between the calculated wavevectors could be missed, as could a weak one to a uniform strain.", "The Debye temperature is that of a Debye spectrum with the same mean frequency, and can lie far from the usual one, which rests on the sound waves.", "The dispersion's lines are in the reciprocal axes of the conventional cell, and run from Γ up to the wave that doubles the primitive cell. A point with * is interpolated, which is least sure for the lowest branches, and can make a real mode imaginary. At ζ = 0 the longitudinal modes have their shift for that direction. The moments make some equivalent directions unlike. Each line is only one of those, and its indices don't say which. Only the lowest and the highest modes are listed, and … stands for the rest.", "Wavevectors q are in the reciprocal axes of the conventional cell.", "The remaining notes are on the crystal's structure and ground state.", "r²SCAN can choose the wrong magnetic order, or give one to a crystal that really has none."], "caution": "The crystal's structure or ground state is in some doubt; see the notes after the results.", "structure": {"cell": {"a": 12.795, "b": 6.103, "c": 10.077, "beta": 117.19}, "sites": [["Li", "8f", 0.0445, 0.2313, 0.4947], ["Cu", "8f", 0.1417, 0.0982, 0.8318], ["S", "8f", 0.1707, 0.412, 0.2923], ["O", "8f", 0.0852, 0.4474, 0.1378], ["O", "8f", 0.1402, 0.2188, 0.3577], ["O", "8f", 0.1759, 0.4023, 0.8907], ["O", "8f", 0.209, 0.1224, 0.6935], ["F", "8f", 0.0275, 0.0866, 0.902]], "relaxed_in": "r²SCAN", "starting_structure": "a calculated one from the Materials Project"}, "values": {"has_imaginary_modes": false, "highest_frequency_cm-1": 1259, "optical_frequencies_at_gamma_cm-1": [62, 63, 88, 88, 92, 93, 96, 103, 106, 122, 125, 130, 136, 137, 143, 149, 151, 156, 156, 157, 163, 165, 166, 182, 186, 187, 190, 194, 198, 210, 217, 221, 224, 239, 241, 243, 246, 250, 266, 275, 277, 281, 299, 309, 329, 359, 375, 380, 389, 391, 392, 392, 394, 419, 424, 427, 436, 464, 474, 480, 495, 503, 504, 504, 510, 591, 592, 600, 602, 613, 617, 624, 624, 649, 658, 660, 667, 996, 999, 1001, 1004, 1047, 1051, 1052, 1058, 1063, 1065, 1091, 1104, 1200, 1200, 1225, 1259], "frequencies_at_zone_boundary_cm-1": {"q = (0, 0, 1/2)": [39, 39, 47, 47, 67, 67, 94, 94, 99, 99, 120, 120, 122, 122, 131, 131, 142, 142, 149, 149, 154, 154, 159, 159, 172, 172, 180, 180, 194, 195, 196, 196, 216, 216, 221, 221, 239, 239, 243, 243, 262, 262, 273, 274, 292, 292, 334, 335, 377, 377, 380, 380, 391, 391, 404, 404, 421, 421, 432, 432, 475, 476, 489, 490, 504, 504, 507, 507, 592, 592, 602, 602, 615, 615, 625, 625, 659, 659, 665, 665, 997, 997, 1002, 1002, 1048, 1048, 1059, 1059, 1061, 1061, 1100, 1101, 1212, 1212, 1256, 1256], "q = (1/2, 1/2, 0)": [52, 68, 79, 86, 91, 99, 100, 105, 112, 113, 119, 120, 123, 125, 130, 139, 144, 146, 151, 152, 161, 161, 166, 169, 181, 185, 191, 193, 198, 203, 210, 212, 213, 218, 220, 225, 235, 242, 245, 252, 257, 268, 275, 277, 308, 314, 314, 318, 324, 324, 328, 334, 371, 380, 388, 400, 418, 422, 426, 435, 465, 478, 488, 498, 500, 506, 507, 515, 593, 595, 598, 602, 616, 619, 626, 627, 662, 663, 670, 673, 999, 1000, 1001, 1004, 1040, 1042, 1043, 1049, 1097, 1103, 1135, 1146, 1200, 1206, 1228, 1238], "q = (1, 0, 1/2)": [58, 58, 73, 73, 74, 74, 84, 84, 106, 106, 112, 112, 124, 124, 130, 130, 134, 134, 143, 143, 151, 151, 157, 157, 161, 161, 173, 173, 182, 182, 199, 199, 217, 218, 224, 224, 239, 239, 254, 254, 261, 261, 275, 275, 294, 294, 327, 328, 368, 368, 379, 380, 392, 393, 395, 396, 424, 424, 430, 430, 476, 476, 482, 482, 510, 510, 516, 516, 589, 589, 605, 605, 615, 615, 626, 626, 659, 659, 662, 662, 999, 999, 1002, 1002, 1047, 1047, 1055, 1055, 1066, 1066, 1145, 1145, 1199, 1200, 1243, 1244], "q = (1, 0, 0)": [58, 59, 74, 74, 77, 81, 87, 90, 106, 110, 112, 120, 125, 126, 127, 131, 132, 136, 144, 146, 146, 147, 152, 160, 161, 162, 171, 173, 180, 184, 198, 200, 212, 214, 219, 230, 237, 242, 254, 257, 264, 267, 270, 271, 281, 297, 321, 346, 359, 371, 380, 382, 386, 392, 399, 399, 423, 424, 429, 431, 472, 473, 488, 496, 506, 508, 513, 520, 588, 590, 605, 605, 616, 618, 624, 628, 649, 659, 662, 664, 1000, 1000, 1000, 1001, 1044, 1050, 1056, 1057, 1062, 1068, 1128, 1136, 1216, 1216, 1237, 1240], "q = (1/2, 1/2, 1/2)": [59, 67, 86, 89, 92, 97, 100, 100, 104, 115, 116, 125, 126, 128, 130, 136, 140, 140, 151, 155, 163, 165, 166, 173, 179, 185, 188, 194, 196, 202, 209, 214, 215, 217, 220, 229, 236, 237, 246, 246, 268, 271, 279, 284, 293, 299, 316, 318, 320, 324, 328, 341, 373, 380, 388, 405, 418, 423, 424, 435, 465, 476, 492, 495, 501, 503, 511, 512, 592, 595, 598, 602, 616, 619, 626, 626, 663, 666, 670, 672, 999, 1000, 1002, 1003, 1037, 1041, 1046, 1049, 1091, 1114, 1122, 1155, 1198, 1204, 1231, 1237]}, "dispersion_cm-1": {"(ζ, 0, 0)": {"ζ = 0": [0, 0, 0, 62, 63, 88, 92, 92, 93, 102, 103, 106, 125, 130, 130, 136, 140, "…", 1125, 1200, 1225, 1234, 1259], "ζ = 1/2*": [38, 44, 64, 73, 76, 86, 86, 90, 92, 104, 107, 107, 125, 126, 127, "…", 1127, 1206, 1219, 1238, 1250], "ζ = 1": [58, 59, 74, 74, 77, 81, 87, 90, 106, 110, 112, 120, 125, 126, 127, "…", 1136, 1216, 1216, 1237, 1240]}, "(0, ζ, 0)": {"ζ = 0": [0, 0, 0, 62, 63, 88, 89, 92, 93, 96, 106, 107, 122, 126, 130, 136, 137, "…", 1160, 1200, 1202, 1225, 1259], "ζ = 1/2*": [44, 73, 88, 88, 90, 95, 101, 106, 107, 110, 116, 117, 120, 132, 134, 136, "…", 1155, 1201, 1201, 1229, 1238], "ζ = 1": [58, 59, 74, 74, 77, 81, 87, 90, 106, 110, 112, 120, 125, 126, 127, "…", 1136, 1216, 1216, 1237, 1240]}, "(0, 0, ζ)": {"ζ = 0": [0, 0, 0, 62, 63, 88, 92, 92, 93, 103, 106, 109, 125, 130, 133, 136, 138, "…", 1104, 1200, 1225, 1249, 1259], "ζ = 1/4*": [21, 24, 38, 57, 58, 85, 92, 93, 95, 101, 109, 113, 126, 130, 130, "…", 1103, 1203, 1221, 1251, 1258], "ζ = 1/2": [39, 39, 47, 47, 67, 67, 94, 94, 99, 99, 120, 120, 122, 122, 131, 131, "…", 1100, 1101, 1212, 1212, 1256, 1256]}}, "density_of_states": {"bin_width_cm-1": 100, "percent_of_modes": [8, 23, 16, 10, 9, 7, 10, 0, 0, 2, 8, 3, 4]}, "mean_frequency_cm-1": 439, "mean_frequency_by_element_cm-1": {"Li": 288, "Cu": 199, "S": 683, "O": 516, "F": 282}, "debye_temperature_of_the_mean_frequency_K": 843, "widest_gap_cm-1": 322, "branch_groups": [{"branches": 60, "range_cm-1": [0, 436], "kinetic_energy_percent": {"O": 40, "Li": 19, "Cu": 19, "F": 15}}, {"branches": 8, "range_cm-1": [464, 535], "kinetic_energy_percent": {"O": 50, "F": 37}}, {"branches": 8, "range_cm-1": [586, 628], "kinetic_energy_percent": {"O": 73, "S": 24}}, {"branches": 4, "range_cm-1": [649, 674], "kinetic_energy_percent": {"O": 78, "S": 19}}, {"branches": 4, "range_cm-1": [996, 1005], "kinetic_energy_percent": {"O": 97}}, {"branches": 8, "range_cm-1": [1037, 1168], "kinetic_energy_percent": {"O": 59, "S": 41}}, {"branches": 4, "range_cm-1": [1198, 1259], "kinetic_energy_percent": {"O": 57, "S": 43}}], "zero_point_energy_meV_per_atom": 81.7, "vibrational_free_energy_meV_per_atom": {"50 K": 81, "100 K": 80, "200 K": 70, "298 K": 54, "600 K": -29, "1000 K": -193}, "vibrational_entropy_J_per_K_mol_atoms": {"50 K": 1.4, "100 K": 5.2, "200 K": 12.8, "298 K": 19.1, "600 K": 33.1, "1000 K": 44.8}, "isochoric_heat_capacity_J_per_K_mol_atoms": {"50 K": 3.2, "100 K": 8.0, "200 K": 14.1, "298 K": 17.4, "600 K": 22.0, "1000 K": 23.7}, "isochoric_specific_heat_at_298_K_J_per_g_K": 0.752, "mean_on_site_force_constant_N_per_m": {"Li": 39, "Cu": 213, "S": 1216, "O": 370, "F": 111}, "rms_displacement_along_one_axis_at_298_K_Å": {"Li": 0.158, "Cu": 0.099, "S": 0.085, "O": 0.116, "F": 0.111}, "rms_displacement_along_one_axis_at_0_K_Å": {"Li": 0.1, "Cu": 0.045, "S": 0.042, "O": 0.063, "F": 0.064}, "rms_displacement_by_axis_at_298_K_Å": {"Li": {"a": 0.132, "b": 0.183, "c": 0.147}, "Cu": {"a": 0.089, "b": 0.077, "c": 0.106}, "S": {"a": 0.083, "b": 0.073, "c": 0.09}, "O": {"a": 0.118, "b": 0.107, "c": 0.115}, "F": {"a": 0.092, "b": 0.112, "c": 0.107}}}, "ground_state": {"method": "r²SCAN", "program": "dft", "energy_above_hull_meV_per_atom": 4, "magnetic_order": "antiferromagnetic"}, "notes_on_the_results": {"notes": ["The optical frequencies at Γ are without the shift of the longitudinal modes, which takes none above the highest.", "The zone's boundary is listed only where a wave doubles the cell. The softest mode there has 35% of its kinetic energy on Cu, 35% on O and 18% on S.", "The forces are those of its calculated antiferromagnetic order at 0 K.", "The remaining notes are on the crystal's structure and ground state.", "Without a U, the gap in r²SCAN of a compound with moments on an open d shell can be several times too narrow."]}, "run_times": {"this_property": ["r²SCAN single point, 865 runs (spin-polarised): from 61 s (64 atoms, 48 k-points) to 9.6 min (128 atoms, 24 k-points) on 16 vCPUs, summing to 42 h.", "PBEsol+U single point, 3 runs (64 atoms, spin-polarised): from 25 s (18 k-points) to 77 s (60 k-points) on 16 vCPUs (AMD EPYC), summing to 2.1 min.", "PBEsol+U search for the lowest filling of the orbitals (64 atoms, 6 k-points, spin-polarised, light settings): 60 s on 16 vCPUs (AMD EPYC).", "PBEsol+U relaxation (64 atoms, 18 k-points, spin-polarised, 7 steps): 63 s on 16 vCPUs (AMD EPYC).", "PBEsol+U single point with band energies, 3 runs (64 atoms, 60 k-points, spin-polarised): from 1.9 min (bands at 15 k-points) to 3.8 min (bands at 70 k-points) on 16 vCPUs (AMD EPYC), summing to 9.4 min.", "PBEsol+U DFPT permittivity and Born charges with their ground state (64 atoms, 30 k-points, further k-points of its own for the field's response, spin-polarised): 5.3 min on 16 vCPUs (AMD EPYC).", "phonopy, phonon spectrum and thermal properties from given force constants (32 atoms): 72 s on 4 vCPUs (Intel Xeon).", "phonopy, phonon density of states from given force constants (32 atoms): 25 s on 4 vCPUs (Intel Xeon).", "phonopy, phonon dispersion from given force constants (32 atoms): 2 s on 4 vCPUs (Intel Xeon).", "Together these used 676 vCPU-hours."]}}